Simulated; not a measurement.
{"formula": "Ti2Fe5AlB2", "space_group": "P4/mbm", "property": "electric field gradients and quadrupole couplings", "method": {"name": "r²SCAN", "program": "dft", "known_error": "In our tests on 74 crystals, none a known magnet or with a U, 83 quadrupole couplings lay typically 10% from the measured ones, but small ones can be far off, and in four salts with nearly degenerate d orbitals Fe's Mössbauer splittings were mostly 1.6 to 3 times too large."}, "notes": ["The gradients are for atoms at rest. Vzz is the tensor's principal value of largest size. A coupling is the size of eQVzz/h, for the isotope's tabulated quadrupole moment Q (Stone, IAEA, INDC(NDS)-0833, 2021). A site's number counts its element's sites in the structure's order.", "The gradients are those of the magnetic state, whose order, uneven filling of the orbitals or slight distortion can give a site a gradient or an asymmetry that the structure's symmetry forbids. Where it makes a site's atoms differ, the largest is given. An NQR line leaves out the hyperfine field of that order, which would split it.", "The remaining notes are on the crystal's structure and ground state.", "r²SCAN puts the magnetic metals Cr, Fe and Co too low in energy beside many of their compounds, so one that has been made can seem unstable, most of all where that element is among its competing phases.", "r²SCAN can give a metal moments that are too large, or that the real one lacks, and can choose the wrong order."], "caution": "Some of these results are doubtful; see the notes after them.", "values": {"sites": {"Ti": {"Vzz_1e21_V_per_m2": 1.6, "asymmetry": 0.53, "isotope": "49Ti", "quadrupole_coupling_size_MHz": 9.58, "highest_NQR_line_MHz": 1.99}, "Fe1": {"Vzz_1e21_V_per_m2": -2.54, "asymmetry": 0.15}, "Fe2": {"Vzz_1e21_V_per_m2": 2.38, "asymmetry": 0.01}, "Al": {"Vzz_1e21_V_per_m2": 0.06, "asymmetry": 0.0, "Vzz_axis": "along c", "isotope": "27Al", "quadrupole_coupling_size_MHz": 0.213, "highest_NQR_line_MHz": 0.064}, "B": {"Vzz_1e21_V_per_m2": -0.32, "asymmetry": 0.54, "isotope": "11B", "quadrupole_coupling_size_MHz": 0.31, "highest_NQR_line_MHz": 0.162}}}, "structure": {"cell": {"a": 8.448, "c": 3.013}, "sites": [["Ti", "4g", 0.1751, 0.6751, 0], ["Fe", "2c", 0, 0.5, 0.5], ["Fe", "8j", 0.0685, 0.2196, 0.5], ["Al", "2a", 0, 0, 0], ["B", "4g", 0.3775, 0.8775, 0]], "relaxed_in": "r²SCAN", "starting_structure": "a calculated one from the Alexandria database"}, "ground_state": {"method": "r²SCAN", "program": "dft", "energy_above_hull_meV_per_atom": 153, "magnetic_order": "ferrimagnetic"}, "notes_on_the_results": {"notes": ["By Löwdin's projections, Al's p orbital along the axis of Vzz holds 0.84 electrons, and the two across it 0.91 each on average. These counts move charge from anions to cations, so they compare only between sites with like neighbours, and to about 0.03 electron. In our tests an imbalance of under 0.2 electron followed the gradient poorly.", "At Ti, Fe1, Fe2 and B, a coarser mesh of k-points may change the gradient by up to a quarter, or by 0.04 × 10²¹ V/m² where it is small."]}, "run_times": {"this_property": ["r²SCAN single point with electric field gradients, 2 runs (20 atoms, spin-polarised): 38 s (400 k-points) and 81 s (864 k-points) on 16 vCPUs (AMD EPYC).", "r²SCAN single point (20 atoms, 400 k-points, spin-polarised): 56 s on 16 vCPUs (AMD EPYC).", "Together these used 47 vCPU-minutes."]}}